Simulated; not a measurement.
{"fragment": "CH3CH2CH2CH", "formula": "C4H8", "face": "NiAl(110)", "about": "Part of a network of reactions for the thermal atomic layer deposition of NiAl on itself. The slab was cut from the crystal at rev-vdW-DF2's lattice (a = 2.881 Å), and is 6.2 Å thick, with its lowest 50% of atoms held and Al and Ni outermost. In rev-vdW-DF2 it had the lowest surface energy of 8 endings of 5 low-index faces that aren't polar, each in its smallest cell, at chemical potentials midway between those of the film's equilibria with its two neighbouring solids. In rev-vdW-DF2's tests of this slab with Cl, CO and an adatom, a finer k-mesh than the energies' moved an energy of adsorption by up to 0.02 eV (1.2%), a wider cell (where the site was the same) by 0.01 eV (1.1%), and more held layers by 0.04 eV (2.9%), where the percentages are of those energies' mean size.", "method": "Plane-wave PAW DFT. rev-vdW-DF2 made the structures and vibrations, from starts that learned potentials proposed, and r²SCAN+rVV10, optB88-vdW and RPBE are single points on those structures. optB88-vdW is close kin to rev-vdW-DF2, so their agreement shows little, and RPBE has no dispersion, so it binds large fragments too weakly. A star marks what is adsorbed. Each fragment is alone in its cell on a clean face, where a film that grows is crowded and rough. Energies are electronic, with no zero-point energy unless they say so. The slab is Al32Ni32, with its lowest 32 atoms held, in a cell of 0.94 nm² by 25 Å, with a dipole correction. Its k-mesh is 2×2 shifted for structures and 3×3 for energies, which are extrapolated from a Gaussian smearing of 0.2 eV. Each energy had a search for lower electronic states. rev-vdW-DF2's also tested for a magnet, and the other methods have spin only where it found one. Free molecules and solids were relaxed in rev-vdW-DF2 too, in cells and meshes of their own, and each method has one cutoff for them and the slab. Atoms count as bonded within 1.22 times the sum of their covalent radii plus 0.1 Å, and hollows of different stacking aren't told apart. Wavenumbers are with the slab held still, so by the reduced mass the stretch of a bond to one of its atoms is too low, by up to about half where that atom is much the lighter.", "search": "The learned potential PET-MAD relaxed 112 starts, which were made by docking it at random sites. It then tried 64 changes to the lowest. Another learned potential relaxed 144 more starts. DFT relaxed 5 of the proposed structures.", "known_errors": ["Against 9 binding energies of H, O and small molecules on Ru, Rh and Ir, derived from measurements, the mean absolute error was 0.33 eV (29% of the mean size) in rev-vdW-DF2, 0.49 (43%) in r²SCAN+rVV10, 0.33 (29%) in optB88-vdW and 0.29 (25%) in RPBE. In rev-vdW-DF2, all of them were too strong. RPBE's error is mostly that of NH₃ and two alkanes, which it binds too weakly or not at all. In rev-vdW-DF2, 7 differences between them of over 0.2 eV (0.61 on average) were 25% off, and 100% had the right sign. So rev-vdW-DF2 missed our pass mark (0.2 eV and 25%, with differences under 50% off and 85% right in sign). Trends between faces are barely tested. No measured case had a halogen, a precursor or a large ligand, or was on Mo or a compound.", "A random 75 early fragments were searched again, about three times as hard and from another seed. In rev-vdW-DF2 that found a state over 0.1 eV lower (3% of a mean formation energy) in 6 of them, by at most 0.8 eV. The larger ones among them had had about 50 to 65 starts on PET-MAD, where later ones have 112."], "first_starts_that_became_something_else_on_PET-MAD": {"CH3CH2CHCH2*": 4, "cyclo[CH(CH3)CH2CH2]*": 1}, "formation_energy_eV": {"reaction": "4 CH4(g) → CH3CH2CH2CH* + 4 H2(g)", "rev-vdW-DF2": 3.24, "r²SCAN+rVV10": 3.49, "optB88-vdW": 3.23, "RPBE": 4.52, "range": "1.29 eV, 36% of their mean size (0.26 eV without RPBE)", "signs": "agree"}, "in_rev-vdW-DF2": {"bonded": "C to 1 Al and 2 Ni; H to 1 Ni", "bonds_to_the_slab_Å": {"C1–Ni(s)": [2.01, 2.21], "C1–Al(s)": [2.02], "H2–Ni(s)": [1.78]}, "own_bonds_Å": {"C1–H2": 1.15, "C1–C3": 1.53, "C3–C6": 1.54, "C6–C9": 1.52}, "bader_charge_e": -0.89, "bader_charges_e": {"C1": -0.89, "C3": 0.07, "C6": 0.06, "C9": 0.02}, "work_function_eV": {"clean": 4.89, "with_it": 4.46}, "d_band_centre_of_the_bonded_atoms_when_clean_eV": -1.53, "largest_move_of_a_slab_atom_Å": 0.17, "wavenumbers_cm-1": "37 58 98 133 181 215 290 355 400 499 660 748 828 849 947 1036 1046 1053 1198 1234 1276 1319 1361 1387 1405 1421 1439 1440 2377 2869 2905 2913 2922 2947 2975 3006", "poses_and_their_eV_above_it_on_the_structures_mesh": [["C to 2 Al and 1 Ni; H to 1 Al", -0.01], ["C to 1 Al and 2 Ni; H to 1 Ni", 0.0], ["C to 1 Al and 2 Ni; H to 1 Ni", 0.02]], "structure_Å": "C1 0.00 0.00 1.33; H2 -0.09 -1.12 1.58; C3 0.20 0.63 2.71; H4 0.12 1.73 2.62; H5 -0.64 0.31 3.36; C6 1.51 0.28 3.42; H7 2.35 0.65 2.81; H8 1.54 0.83 4.37; C9 1.70 -1.21 3.69; H10 1.77 -1.80 2.76; H11 2.62 -1.40 4.26; H12 0.85 -1.62 4.27; Al(s) -1.35 0.81 0.07; Ni(s) 1.28 0.60 -0.10; Ni(s) -0.38 -1.64 -0.10"}, "run_times": ["a search for a fragment's poses with the learned potential PET-MAD (76 atoms): 466 s on 16 vCPUs (AMD EPYC).", "relaxations with a learned potential, and not DFT (76 atoms): 11 s on one shared H100.", "rev-vdW-DF2 relaxation of a slab, 6 runs (64 to 76 atoms): 23 to 180 s each on 16 vCPUs (AMD EPYC).", "rev-vdW-DF2 single point on a slab, with a search for lower electronic states, 4 runs (64 to 76 atoms): 12 to 207 s each on 16 vCPUs (AMD EPYC).", "r²SCAN+rVV10 single point on a slab, with a search for lower electronic states, 2 runs (64 to 76 atoms): 68 to 124 s each on 16 vCPUs (AMD EPYC).", "optB88-vdW single point on a slab, with a search for lower electronic states, 2 runs (64 to 76 atoms): 25 to 45 s each on 16 vCPUs (AMD EPYC).", "RPBE single point on a slab, with a search for lower electronic states, 2 runs (64 to 76 atoms): 17 to 33 s each on 16 vCPUs (AMD EPYC).", "rev-vdW-DF2 force constants of an adsorbate by finite differences in the DFT code, 2 runs (76 atoms): 359 to 483 s each on 16 vCPUs (AMD EPYC)."]}